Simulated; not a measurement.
{"formula": "K2Pd(SeO4)2", "space_group": "P-1", "property": "relaxed structure and formation energy", "method": {"name": "r²SCAN", "program": "dft", "known_error": "On oxides and halides in our tests, it missed measured formation enthalpies by 0.07 eV per atom and volumes by 1% on average. Its competing phases and elements may have used any of our builds. Put on one zero, their energies agreed within 0.13 meV per atom in nine of ten, but about one magnetic run in fifty ended in another state."}, "notes": ["The hull is built from a list of measured and predicted phases of these elements, in the same method. Most of those were relaxed by a learned potential and then loosely by DFT, which in a few left the potential's cell as it was.", "In our tests the cohesive energies of 22 transition metals missed by 0.4 eV per atom on average, and a compound carries its elements' errors in proportion.", "A label such as O1 counts that element's sites, in the structure's order.", "The formation energy is relative to bcc K, fcc Pd (ferromagnetic in r²SCAN, unlike the real metal; the moments lower that metal by about 10 meV per Pd atom), trigonal Se and O₂ molecules.", "Our list of phases has no other structure of this formula, so none was compared.", "In our tests on compounds of Rh, Ir, Pd, Pt or Au with oxygen or a halogen, the gap in r²SCAN was typically 30 to 50% narrower than HSE06's, which may itself be too wide."], "caution": "Some of these results are doubtful; see the notes after them.", "structure": {"cell": {"a": 5.039, "b": 6.915, "c": 7.566, "alpha": 73.83, "beta": 84.11, "gamma": 71.35}, "sites": [["K", "2i", 0.312, 0.3082, 0.3014], ["Pd", "1a", 0, 0, 0], ["Se", "2i", 0.4063, 0.2641, 0.7915], ["O", "2i", 0.2359, 0.1892, 0.9907], ["O", "2i", 0.2856, 0.7364, 0.1391], ["O", "2i", 0.2543, 0.5105, 0.689], ["O", "2i", 0.4402, 0.1065, 0.6615]], "relaxed_in": "r²SCAN", "before_relaxation": {"source": "a calculated one from the Open Quantum Materials Database", "space_group": "P-1", "cell": {"a": 5.042, "b": 6.094, "c": 7.465, "alpha": 73.74, "beta": 84.87, "gamma": 74.67}, "sites": [["K", "2i", 0.2327, 0.2763, 0.3292], ["Pd", "1a", 0, 0, 0], ["Se", "2i", 0.4113, 0.2928, 0.7834], ["O", "2i", 0.2347, 0.2279, 0.9913], ["O", "2i", 0.2606, 0.7205, 0.1639], ["O", "2i", 0.2956, 0.5705, 0.6663], ["O", "2i", 0.3913, 0.1021, 0.6698]]}}, "values": {"formation_energy_eV_per_atom": -1.124, "energy_above_hull_meV_per_atom": 0, "cohesive_energy_eV_per_atom": 3.71, "band_gap_eV": 2.19, "gap_is_direct": true, "least_direct_gap_eV": 2.19, "density_g_per_cm3": 3.26, "volume_Å3_per_atom": 18.45, "magnetic_order": "none", "dimensions_of_bonding": 3, "is_polar": false, "nearest_neighbours_Å": {"Se–O": 1.62, "Pd–O": 2.01, "K–O": 2.68}, "neighbours": {"K": "6 O at 2.68 to 2.86 Å [1 more O at 3.53 Å]", "Pd": "4 O (2 at 2.01 and 2 at 2.02 Å) [PdO₄ square, angles 86 to 94°]", "Se": "4 O (1 at 1.62, 1 at 1.63 and 2 at 1.69 Å) [SeO₄ tetrahedron, angles 104 to 114°]", "O1 and O2": "1 Se at 1.69 Å, 1 Pd at 2.01 to 2.02 Å (Se–O–Pd 118 to 123°) and 1 K at 2.80 to 2.84 Å", "O3 and O4": "1 Se at 1.62 to 1.63 Å and 2 K at 2.68 to 2.86 Å"}, "lowest_mixture_of_other_formulas": [{"formula": "K2SeO4", "space_group": "Pnma", "share_of_atoms": 0.538, "formation_energy_eV_per_atom": -1.55, "structure_is_from": "the Materials Project"}, {"formula": "Pd(SeO3)2", "space_group": "P2_1/c", "share_of_atoms": 0.346, "formation_energy_eV_per_atom": -0.687, "structure_is_by_analogy": true}, {"formula": "PdO2", "space_group": "Pnnm", "share_of_atoms": 0.115, "formation_energy_eV_per_atom": -0.449, "structure_is_by_analogy": true}], "energy_above_that_mixture_meV_per_atom": 0}, "notes_on_the_results": {"notes": ["DFT reaches this structure both by itself and after a learned potential has taken the relaxation's first steps. No distortion of lower symmetry was looked for, except any that an order of spins or orbitals brings, so the crystal may be unstable against one.", "The crystal's relaxation moved far from the starting structure.", "Through its 4 O, Pd shares corners with 4 Se. Through its 4 O, Se shares corners with 2 Pd. That count leaves out K.", "No moments survive from a start with parallel spins.", "The band gap is direct, at the zone-boundary point k = (0.5, 0.5, 0). The valence bands are as high at the zone-boundary point k = (0.5, 0, 0.5), to within 0.01 eV. Here k is in the reciprocal axes of the conventional cell."]}, "run_times": {"relaxation_and_ground_state": ["The learned potential PET-MAD, first guess at the structure, which DFT may not use (13 atoms): 12 s on 4 vCPUs (AMD EPYC).", "r²SCAN single point (13 atoms, 48 k-points, spin-polarised): 21 s on 4 vCPUs (Intel Xeon).", "r²SCAN single point, 2 runs (13 atoms): 5 s (60 k-points, spin-polarised) and 6 s (192 k-points) on 16 vCPUs (AMD EPYC).", "r²SCAN relaxation, 3 runs (13 atoms): from 6 s (36 k-points, 11 steps) to 8 s (48 k-points, 11 steps) on 16 vCPUs, summing to 20 s.", "r²SCAN single point with band energies (13 atoms, 48 k-points, bands at 154 k-points): 7 s on 16 vCPUs (AMD EPYC).", "r²SCAN single point with band energies (13 atoms, 48 k-points, bands at 30 k-points): 22 s on 4 vCPUs (Intel Xeon).", "Together these used 14 vCPU-minutes."]}}